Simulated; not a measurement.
{"material": "amorphous SiO₂/largely crystalline HfO₂ with an oxide layer of 75% Eu and 25% Ga", "family": "dipole layers between amorphous silica and largely crystalline hafnia", "design": {"dopant": "Ga", "codopant": "Eu", "share": 75}, "added_cations_1e14_per_cm2": {"Eu": 5.44, "Ga": 1.81}, "method": "Learned potentials made this structure. NEP89 quenched the two films, and PET-MAD relaxed them, and then, with every mass set to 25 u, melted the middle of the stack at 5000 K, held it at 3200 K for 4.5 ps, cooled it to 1400 K in 9 ps and then to 100 K, and relaxed it. r²SCAN in VASP at 420 eV (PAW, Γ point, dipole correction) then relaxed it for up to 12 steps, towards 0.12 eV/Å. Atoms tagged 0 stayed where the potentials put them, and those tagged 2 moved as one body. A threshold shift is the vacuum step of a blank, which is the same stack with a layer of HfO₂, less this stack's. The learned potential is poor for open 4f shells, so it melted Y in place of Eu, and only the DFT relaxation tells the two apart. There Eu is trivalent, with its 4f electrons held in the core, so their levels are left out of the gap. Our DFT code has no PAW file of Eu, Gd or Yb with 4f in the core, so VASP calculated these cells. The undoped ones are our DFT code's.", "check_against_measurements": "This method missed its check: for six elements, differences between mean shifts were 0.32 V off, where 0.25 was allowed and predicting no change gives 0.44. That supports a large change's direction, and not its size. The other quantities are unchecked. No measured shift was compared for Eu. No measured shift was compared for Ga.", "limits": "There is no silicon channel, gate metal or fixed charge, and the layer was put at the interface by hand. The potentials have no explicit long-range electrostatics. PET-MAD's energies favour large dipoles more than r²SCAN's do, so it probably exaggerates differences between layers. The slab's free faces can set its gap. The melt's height is fixed by an assumed volume for each oxide, which the added thickness mostly repeats.", "note": "This is one small glass. Its step scatters from glass to glass by 0.6 to 1.2 V, depending on the layer, so only the mean of many is a prediction. A state's shares are of its weight inside VASP's PAW spheres, and another division would give other shares.", "zero_of_the_shifts": "The blank only adds HfO₂ to HfO₂, which should shift nothing, yet its vacuum step lies 0.26 ± 0.05 V from that of the stack with no layer, for an unknown cause. So the zero of these shifts is unsure by about that much, and those from the blank were mostly more negative than the measured ones.", "threshold_shift_of_all_cells_V": {"mean": -0.338, "standard_error": 0.074, "cells": 128, "mean_from_the_stack_with_no_layer": -0.073}, "r2SCAN": {"vacuum_step_hafnia_less_silica_eV": -2.559, "slab_gap_eV": 2.792, "highest_filled_state_shares": {"Si": 0.01, "O": 0.94, "Hf": 0.04, "Eu": 0.01, "Ga": 0.0}, "lowest_empty_state_shares": {"Si": 0.0, "O": 0.14, "Hf": 0.84, "Eu": 0.02, "Ga": 0.0}, "threshold_shift_V": 0.764, "largest_force_left_eV_per_angstrom": 0.257, "dopants": {"Eu": {"effective_coordination_number": 5.43, "oxygen_bond_angstrom": 2.319, "share_of_its_oxygens_on_Si": 0.23, "share_of_its_oxygens_on_Hf": 0.77}, "Ga": {"effective_coordination_number": 4.41, "oxygen_bond_angstrom": 1.918, "share_of_its_oxygens_on_Si": 0.11, "share_of_its_oxygens_on_Hf": 0.89}}, "Si_O_Si_bridges": 45, "oxygens_on_one_Si": 7, "O_O_bonds": 0}, "structure_from_the_learned_potentials": {"cell_angstrom": [10.5, 10.5, 29.0], "elements": "Si O O Si O O Si O O O O O O O O O O O Si Si O Si O O O O Si Si O O Si O O Si Si O Si O Si Si O O O O Si Si O O O O O O O Si Si O O O Si Si Si O O Si O O O Si O O O Si O O O O Hf O O O O Hf O O O O Hf O O O O O O Hf O Hf O O Hf O O O O Hf Hf Hf Hf Hf O Hf Hf Hf Hf O Hf Hf Hf O Hf O O O O Hf O Hf O O O O O O O O O O Hf O O Hf O Hf O O O O Eu Eu O O Eu O Eu O O O O Ga O Ga O Eu Eu O", "tags": "00100110100011011001000010011011101100100111100001101101110010010111010111121121111211222212122221221222112121112122112211122111221212221122211211111111111111111111", "positions_angstrom": [[9.808, 4.388, 6.125], [6.827, 3.411, 7.918], [0.243, 5.829, 9.814], [0.954, 9.727, 6.572], [6.502, 7.398, 5.576], [4.886, 6.793, 10.019], [2.984, 4.486, 9.294], [2.878, 5.903, 8.481], [8.705, 7.478, 9.921], [0.759, 0.532, 5.586], [5.803, 4.938, 6.128], [9.678, 7.114, 7.58], [5.42, 5.676, 12.332], [4.482, 0.816, 11.839], [9.866, 4.404, 7.739], [3.033, 8.348, 9.32], [9.072, 1.754, 11.936], [4.779, 7.23, 7.413], [6.358, 0.833, 6.56], [8.574, 0.353, 11.202], [8.28, 4.0, 5.73], [10.03, 7.358, 6.017], [0.396, 3.266, 5.632], [7.738, 0.859, 7.459], [5.89, 1.994, 9.912], [0.888, 8.255, 5.891], [6.811, 3.658, 6.322], [10.1, 7.018, 10.709], [2.617, 9.759, 11.494], [4.859, 0.7, 7.276], [0.052, 4.36, 9.196], [3.101, 7.285, 11.863], [6.369, 4.569, 10.166], [3.263, 0.778, 7.71], [5.828, 3.403, 9.178], [3.286, 4.872, 10.871], [3.914, 7.117, 8.756], [10.159, 9.804, 7.594], [6.008, 1.463, 11.502], [6.037, 6.415, 6.771], [4.265, 3.652, 8.737], [4.833, 9.472, 14.627], [9.104, 9.751, 12.285], [1.565, 3.736, 9.132], [4.207, 6.134, 11.341], [0.844, 1.93, 6.437], [7.196, 6.24, 7.93], [6.655, 10.052, 5.579], [10.175, 5.834, 5.45], [2.004, 1.754, 11.733], [9.16, 8.343, 14.612], [2.39, 1.992, 7.0], [0.753, 8.176, 10.635], [3.028, 0.784, 11.007], [7.415, 8.677, 5.973], [4.496, 0.96, 17.438], [9.589, 3.581, 10.233], [3.173, 0.866, 9.372], [9.21, 0.554, 8.106], [8.287, 7.394, 8.348], [9.235, 3.374, 11.799], [6.299, 2.237, 5.715], [8.869, 8.301, 5.329], [2.332, 8.357, 10.784], [10.222, 1.77, 7.637], [5.589, 3.052, 12.124], [6.632, 1.163, 13.066], [6.357, 4.402, 11.783], [7.6, 8.695, 7.616], [9.236, 0.353, 9.713], [2.43, 9.941, 7.24], [9.669, 9.644, 13.811], [6.48, 0.798, 15.712], [9.413, 0.53, 14.729], [5.79, 5.444, 19.957], [6.14, 9.064, 23.66], [9.253, 7.577, 16.437], [2.582, 0.083, 20.012], [2.642, 9.066, 23.662], [7.932, 0.797, 17.906], [9.771, 5.662, 15.687], [2.242, 6.797, 16.948], [8.308, 6.18, 17.559], [4.386, 6.661, 21.657], [6.516, 7.872, 19.41], [3.844, 3.684, 17.299], [4.385, 2.663, 23.234], [9.638, 6.625, 23.618], [0.888, 9.386, 21.848], [2.638, 3.812, 23.671], [1.711, 0.723, 17.68], [6.136, 1.37, 23.604], [10.199, 2.83, 18.674], [2.639, 0.001, 22.128], [0.88, 1.415, 21.649], [6.14, 0.001, 22.132], [4.384, 1.41, 21.648], [2.816, 0.764, 14.65], [9.64, 0.005, 22.134], [9.64, 9.068, 23.666], [9.619, 5.421, 20.067], [4.389, 9.384, 21.842], [7.889, 1.414, 21.652], [4.39, 7.917, 23.238], [1.053, 1.574, 19.443], [7.979, 9.486, 19.111], [0.886, 2.663, 23.238], [4.059, 4.189, 19.185], [6.133, 3.812, 23.661], [0.505, 6.851, 19.483], [7.732, 6.141, 19.472], [9.413, 4.343, 17.356], [7.891, 7.917, 23.239], [9.255, 7.909, 19.445], [6.136, 5.252, 22.137], [2.637, 5.252, 22.144], [4.456, 7.325, 19.577], [2.057, 6.727, 14.978], [0.889, 7.919, 23.243], [9.636, 1.373, 23.609], [0.868, 5.548, 17.963], [4.595, 2.567, 15.178], [2.825, 2.596, 19.57], [9.638, 5.255, 22.145], [7.892, 6.663, 21.656], [2.841, 2.122, 16.223], [9.588, 0.266, 19.961], [1.387, 3.039, 15.329], [7.889, 4.137, 21.851], [7.892, 9.386, 21.846], [2.808, 5.489, 20.085], [2.639, 6.624, 23.615], [6.368, 0.148, 19.999], [2.634, 1.37, 23.599], [0.888, 4.139, 21.856], [6.142, 6.622, 23.609], [5.05, 0.931, 14.097], [0.483, 7.976, 17.298], [4.384, 4.134, 21.846], [7.886, 2.666, 23.238], [9.636, 3.814, 23.671], [4.495, 0.915, 19.475], [5.58, 2.67, 19.22], [0.884, 6.666, 21.661], [7.787, 4.127, 18.628], [10.422, 3.664, 12.866], [0.908, 1.672, 13.585], [8.062, 2.194, 19.578], [7.009, 0.212, 10.947], [0.783, 9.735, 13.715], [0.383, 5.552, 13.869], [3.012, 8.721, 16.578], [5.952, 2.702, 16.888], [4.084, 6.325, 17.904], [2.286, 7.896, 19.144], [4.423, 9.286, 18.763], [8.359, 2.978, 16.276], [2.537, 9.561, 18.23], [7.926, 4.271, 12.243], [8.298, 1.113, 16.044], [7.757, 8.846, 17.168], [5.499, 9.506, 16.691], [2.704, 8.935, 14.341], [9.993, 6.58, 12.243]]}, "structure_after_r2SCAN": {"cell_angstrom": [10.5, 10.5, 29.0], "elements": "Si O O Si O O Si O O O O O O O O O O O Si Si O Si O O O O Si Si O O Si O O Si Si O Si O Si Si O O O O Si Si O O O O O O O Si Si O O O Si Si Si O O Si O O O Si O O O Si O O O O Hf O O O O Hf O O O O Hf O O O O O O Hf O Hf O O Hf O O O O Hf Hf Hf Hf Hf O Hf Hf Hf Hf O Hf Hf Hf O Hf O O O O Hf O Hf O O O O O O O O O O Hf O O Hf O Hf O O O O Eu Eu O O Eu O Eu O O O O Ga O Ga O Eu Eu O", "tags": "00100110100011011001000010011011101100100111100001101101110010010111010111121121111211222212122221221222112121112122112211122111221212221122211211111111111111111111", "positions_angstrom": [[9.808, 4.388, 6.125], [6.827, 3.411, 7.918], [0.178, 5.762, 9.889], [0.954, 9.727, 6.572], [6.502, 7.398, 5.576], [4.852, 6.8, 10.044], [2.964, 4.476, 9.279], [2.878, 5.903, 8.481], [8.669, 7.465, 9.926], [0.759, 0.532, 5.586], [5.803, 4.938, 6.128], [9.678, 7.114, 7.58], [5.328, 5.649, 12.36], [4.304, 0.87, 11.756], [9.866, 4.404, 7.739], [3.015, 8.347, 9.31], [8.759, 1.74, 11.825], [4.779, 7.23, 7.413], [6.358, 0.833, 6.56], [8.364, 0.298, 11.11], [8.28, 4.0, 5.73], [10.03, 7.358, 6.017], [0.396, 3.266, 5.632], [7.738, 0.859, 7.459], [5.912, 2.015, 9.905], [0.888, 8.255, 5.891], [6.811, 3.658, 6.322], [10.038, 6.989, 10.732], [2.484, 9.75, 11.485], [4.859, 0.7, 7.276], [0.015, 4.325, 9.196], [3.039, 7.3, 11.855], [6.296, 4.59, 10.17], [3.263, 0.778, 7.71], [5.823, 3.416, 9.163], [3.246, 4.873, 10.86], [3.914, 7.117, 8.756], [10.159, 9.804, 7.594], [5.885, 1.406, 11.454], [6.037, 6.415, 6.771], [4.265, 3.652, 8.737], [4.532, 9.563, 14.502], [8.922, 9.735, 12.195], [1.541, 3.727, 9.136], [4.147, 6.14, 11.349], [0.844, 1.93, 6.437], [7.196, 6.24, 7.93], [6.655, 10.052, 5.579], [10.175, 5.834, 5.45], [1.792, 1.735, 11.588], [8.699, 8.371, 14.498], [2.39, 1.992, 7.0], [0.7, 8.135, 10.6], [2.869, 0.778, 10.944], [7.415, 8.677, 5.973], [4.019, 1.107, 17.247], [9.453, 3.514, 10.112], [3.13, 0.852, 9.346], [9.21, 0.554, 8.106], [8.287, 7.394, 8.348], [9.05, 3.334, 11.66], [6.299, 2.237, 5.715], [8.869, 8.301, 5.329], [2.269, 8.341, 10.742], [10.222, 1.77, 7.637], [5.499, 3.022, 12.116], [6.416, 1.045, 13.016], [6.248, 4.386, 11.779], [7.6, 8.695, 7.616], [9.141, 0.309, 9.694], [2.43, 9.941, 7.24], [9.334, 9.639, 13.759], [6.069, 0.966, 15.582], [9.05, 0.536, 14.639], [5.276, 5.554, 19.777], [5.583, 9.145, 23.427], [8.84, 7.652, 16.304], [2.026, 0.176, 19.811], [2.085, 9.148, 23.429], [7.425, 0.871, 17.727], [9.378, 5.74, 15.588], [1.833, 6.854, 16.834], [7.818, 6.301, 17.358], [3.83, 6.742, 21.424], [5.994, 7.991, 19.149], [3.373, 3.817, 17.109], [3.828, 2.744, 23.001], [9.081, 6.706, 23.386], [0.332, 9.467, 21.616], [2.081, 3.893, 23.438], [1.208, 0.812, 17.475], [5.579, 1.451, 23.372], [9.699, 2.935, 18.504], [2.082, 0.082, 21.895], [0.324, 1.496, 21.416], [5.584, 0.082, 21.899], [3.827, 1.492, 21.415], [2.528, 0.817, 14.517], [9.083, 0.086, 21.902], [9.083, 9.15, 23.433], [9.065, 5.501, 19.829], [3.832, 9.465, 21.61], [7.332, 1.495, 21.419], [3.833, 7.998, 23.005], [0.555, 1.667, 19.216], [7.514, 9.587, 18.954], [0.329, 2.744, 23.006], [3.546, 4.289, 18.998], [5.576, 3.893, 23.428], [0.004, 6.932, 19.284], [7.194, 6.254, 19.241], [8.951, 4.467, 17.215], [7.334, 7.998, 23.006], [8.741, 7.991, 19.28], [5.58, 5.333, 21.905], [2.08, 5.334, 21.911], [3.948, 7.463, 19.405], [1.804, 6.679, 14.9], [0.332, 8.0, 23.011], [9.08, 1.454, 23.376], [0.388, 5.62, 17.804], [4.208, 2.707, 14.967], [2.313, 2.675, 19.329], [9.082, 5.336, 21.912], [7.335, 6.744, 21.424], [2.502, 2.219, 16.016], [9.066, 0.327, 19.771], [1.052, 3.15, 15.106], [7.332, 4.218, 21.618], [7.336, 9.467, 21.613], [2.244, 5.529, 19.885], [2.082, 6.705, 23.382], [5.818, 0.24, 19.786], [2.078, 1.451, 23.366], [0.331, 4.22, 21.624], [5.585, 6.703, 23.376], [4.744, 1.02, 13.967], [0.051, 8.045, 17.212], [3.827, 4.216, 21.613], [7.33, 2.747, 23.006], [9.079, 3.895, 23.438], [3.949, 1.028, 19.258], [5.046, 2.785, 19.064], [0.328, 6.747, 21.428], [7.212, 4.265, 18.352], [10.273, 3.581, 12.666], [0.615, 1.601, 13.427], [7.517, 2.324, 19.38], [6.804, 0.095, 10.866], [0.452, 9.679, 13.742], [0.198, 5.363, 13.883], [2.558, 8.746, 16.423], [5.57, 2.935, 16.71], [3.627, 6.404, 17.781], [1.816, 7.954, 19.018], [3.876, 9.411, 18.599], [8.026, 3.073, 16.104], [1.99, 9.627, 18.02], [7.821, 4.274, 12.204], [7.902, 1.212, 15.879], [7.402, 8.953, 17.02], [5.137, 9.605, 16.592], [2.44, 8.856, 14.114], [9.917, 6.606, 12.275]]}, "run_times": ["melt and quench of 2 cells with the learned potential PET-MAD, 64 runs (164 atoms): 2,820 to 4,438 s each on 4 vCPUs (AMD EPYC, Intel Xeon).", "r²SCAN relaxation in VASP, 128 runs (164 atoms): 998 to 4,667 s each on 16 vCPUs (AMD EPYC, Intel Xeon).", "HSE06 single point in VASP, 4 runs (164 atoms): 1,735 to 1,908 s each on 16 vCPUs (AMD EPYC, Intel Xeon)."]}